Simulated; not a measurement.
{"formula": "La2MgIr4Ga3", "space_group": "P-4m2", "property": "optical response and colour of a metal", "method": {"name": "r²SCAN", "program": "dft", "known_error": "In our tests on 21 metals, its reflectance near 633 nm missed the measured one by 4 percentage points in the median, but by 19 to 28 in copper, TiN and AuAl₂, and in an earlier test by 38 in VN."}, "notes": ["The spectrum is that of independent particles, without local fields or spin–orbit coupling. The free electrons' damping isn't calculated, but taken as 0.1 eV. The transitions between bands are smeared by 0.1 eV, and their lifetimes, which would smooth peaks and dips, are left out.", "A reflectance is a flat surface's at normal incidence, and the colour is that of its mirror reflection in daylight. They and ε are means over polarisations. The film is free-standing and has that mean ε, and the sunlight is AM1.5G. The sphere is far smaller than the wavelength, and a value for a range is a mean over photon energy. The dip is the lowest clear local minimum from 390 to 750 nm, and its place is only rough.", "r²SCAN misplaces the f levels of La, so the transitions from or to them are unreliable.", "The lowest plasmon is taken as the first energy at which ε₁ rises through zero with an ε₂ under 2, or under 5 if that zero is sharp. The strongest peak of energy loss can lie far higher. Over 8 eV ε₁ often grazes zero, so the plasmon can be many eV wide, and another zero could have counted. Its energy hasn't been tested against measurement."], "values": {"unscreened_plasma_energy_of_free_electrons_eV": 3.42, "least_unscreened_plasma_energy_over_polarisations_eV": 3.3, "polarisation_of_plasmon_and_onset": "none, as they are those of the mean ε", "lowest_plasmon_eV": 13.7, "interband_onset_eV": null, "reflectance_percent": {"450 nm": 57, "550 nm": 51, "633 nm": 52, "650 nm": 52}, "permittivity_at_633_nm": {"ε1": 4.7, "ε2": 22}, "dip_in_reflectance": {"wavelength_nm": 560, "reflectance_percent": 51}, "interband_ε2": {"0.5 eV": 46, "0.75 eV": 31, "1 eV": 22, "1.25 eV": 27, "1.5 eV": 26, "2 eV": 22, "3 eV": 16, "5 eV": 6.6}, "colour_CIELAB": {"L*": 77, "a*": 2, "b*": -5, "C*": 5}, "sunlight_absorbed_by_an_opaque_piece_percent": 44, "daylight_through_a_10_nm_film_percent": 20, "width_of_hyperbolic_range_eV": 0.0, "absorption_of_a_small_sphere_in_water_um2_per_um3": {"400 to 700 nm": 12, "700 to 1350 nm": 4.8}, "mean_interband_ε2_from_800_to_2500_nm": 28}, "structure": {"cell": {"a": 4.265, "c": 10.544}, "sites": [["La", "2g", 0, 0.5, 0.2627], ["Mg", "1a", 0, 0, 0], ["Ir", "1c", 0.5, 0.5, 0.5], ["Ir", "1d", 0, 0, 0.5], ["Ir", "2g", 0, 0.5, 0.8587], ["Ga", "1b", 0.5, 0.5, 0], ["Ga", "2g", 0, 0.5, 0.6207]], "relaxed_in": "r²SCAN", "starting_structure": "a calculated one from the Alexandria database"}, "ground_state": {"method": "r²SCAN", "program": "dft", "energy_above_hull_meV_per_atom": 0, "magnetic_order": "none"}, "notes_on_the_results": {"notes": ["The free electrons' plasma energy is 3.42 eV (3.5 across c and 3.3 along c). The mean ε₁ first rises through zero at 0.90 eV, but with an ε₂ of 24 that is too damped to count as a plasmon. The lowest zero that is sharp, or has little loss, is the plasmon at 13.70 eV.", "The mean ε₂ of the transitions between bands is already over 1 at 0.3 eV, the lowest energy that is looked at, so no onset is given. A clear window, in which it stays under 1 just above the plasmon, is looked for only where the plasmon lies under 5 eV.", "At 633 nm, depending on the polarisation, it reflects 55% across c and 47% along c, a contrast of 8 points.", "The absorption of a small sphere of it in water has no strong, clear peak between 0.5 and 5 eV, but rises to 77 μm² per μm³ by 5 eV. The sphere's plasmon needs ε₁ near −3.5 and a small ε₂.", "From 6.72 eV to 7.71 eV, ε₁ is negative for one polarisation and positive for another, and that is the widest of several such stretches. But to count as hyperbolic it has to be larger in size than ε₂ in both, and no such range is 0.05 eV wide. Within that stretch it comes nearest at 7.48 eV, where ε is 0.63 + 5.1i across c and −0.67 + 3.8i along c."]}, "run_times": {"this_property": ["r²SCAN single point with independent-particle optics (10 atoms, 294 k-points, 147-point k-mesh for the optics, 174 bands, k·p interpolation between the k-points): 1.9 min on 4 vCPUs (AMD EPYC)."]}}